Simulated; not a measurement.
{"formula": "BaInSb", "space_group": "Cm", "property": "Mössbauer parameters", "of": {"nucleus": "121Sb"}, "method": {"name": "r²SCAN+rVV10", "program": "dft", "known_error": "In our tests its isomer shifts missed 16 measured ones by 0.5 mm/s on average, and its quadrupole couplings missed 83 measured ones of various elements, three of them Sb's, by 10% in the median."}, "notes": ["The parameters are for atoms at rest. Velocities are for the γ ray of 37.13 keV. The coupling is eQVzz, for the ground level's tabulated quadrupole moment Q of −543 mb (Stone, IAEA, INDC(NDS)-0833, 2021). A site's number counts its element's sites in the structure's order.", "The isomer shift is against InSb, from the density at the nucleus by a straight line that is fitted to the measured shifts of 16 sites. In our tests that line put InSb itself at +0.47 mm/s, and not at zero. How well it ranks similar crystals hasn't been tested.", "Spin–orbit coupling is left out, which can move the gradients at and beside In and Sb. In our tests it moved some heavy elements' by next to nothing, and Bi's in Bi₂Se₃ by over half."], "caution": "The crystal's structure or ground state is in some doubt; see the notes after the results.", "structure": {"cell": {"a": 12.721, "b": 4.931, "c": 7.02, "beta": 108.34}, "sites": [["Ba", "2a", 0, 0, 0], ["Ba", "2a", 0.3688, 0, 0.4315], ["In", "2a", 0.0908, 0, 0.5456], ["In", "2a", 0.6595, 0, 0.8847], ["Sb", "2a", 0.2945, 0, 0.8957], ["Sb", "2a", 0.6571, 0, 0.3371]], "relaxed_in": "r²SCAN+rVV10", "starting_structure": "a calculated one from the Alexandria database"}, "values": {"sites": {"Sb1": {"isomer_shift_mm_per_s": 0.35, "quadrupole_coupling_mm_per_s": 6.05, "Vzz_1e21_V_per_m2": -13.8, "asymmetry": 0.47, "Vzz_axis": "at 67° to its shortest bond (to In)"}, "Sb2": {"isomer_shift_mm_per_s": 0.2, "quadrupole_coupling_mm_per_s": 8.9, "Vzz_1e21_V_per_m2": -20.3, "asymmetry": 0.45, "Vzz_axis": "at 83° to its shortest bond (to In)"}}, "mean_isomer_shift_mm_per_s": 0.28}, "ground_state": {"method": "r²SCAN+rVV10", "program": "dft", "energy_above_hull_meV_per_atom": 61, "magnetic_order": "none"}, "notes_on_the_results": {"notes": ["By Löwdin's projections, Sb1's valence shell holds 1.51 s and 3.67 p electrons, of which the p orbital along the axis of Vzz holds 1.34 electrons, and the two across it 1.16 each on average; Sb2's valence shell holds 1.54 s and 3.64 p electrons, of which the p orbital along the axis of Vzz holds 1.38 electrons, and the two across it 1.13 each on average. These counts move charge from anions to cations, so they compare only between sites with like neighbours, and to about 0.03 electron. In our tests such counts followed large changes of a gradient, but not always those of about 10%. In a few test crystals an s electron was worth about −19 mm/s of shift, and a p electron +1.", "The remaining notes are on the crystal's structure and ground state.", "Another structure of this formula, one from Alexandria in space group Pnma, lies 61 meV per atom below the crystal.", "In r²SCAN+rVV10, a gap as narrow as this crystal's is often half the real one, or less."]}, "run_times": {"this_property": ["r²SCAN+rVV10 single point with electric field gradients (6 atoms, 216 k-points): 30 s on 4 vCPUs (AMD EPYC).", "r²SCAN+rVV10 single point (6 atoms, 216 k-points): 37 s on 4 vCPUs (AMD EPYC).", "Together these used 4.5 vCPU-minutes."]}}